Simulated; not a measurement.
{"series": "Responses to fields and strains: Wurtzites with 4 La on cation sites, in a cell of 48 formula units, as a film at -1% strain", "what_changes": "the host", "about": "These values are gathered from the members' own records, and the series may have further members that aren't given here. A pair of members is compared in the methods that have both. The methods disagree on it if two put it in opposite orders, each by more than any stated margin, and it's otherwise too close to tell if one is within that margin. Signs are counted likewise. A percentage is null where the mean size is within the margin. Agreement between methods doesn't show that they're right.", "quantities": [{"quantity": "the wurtzite phase's static permittivity along c", "methods_and_checks": [{"for": ["AlN", "Al0.75Sc0.25N", "Al0.67Sc0.33N"], "about": "DFT, for one domain at 0 K, from structures that the learned potential PET-MAD proposed. Each functional has its own relaxations. Against measurements, the static permittivity of stress-free cells in r²SCAN+rVV10 had errors of −35 to +15% (9 values) in AlN and its alloys."}, {"for": ["GaN"], "about": "DFT, for one domain at 0 K, from structures that the learned potential PET-MAD proposed. Each functional has its own relaxations. Against measurements, the static permittivity of stress-free cells in r²SCAN+rVV10 had errors of +0 to +1% (2 values) in GaN."}], "members": [{"member": "AlN", "r²SCAN+rVV10": 11.15, "r²SCAN": 11.18, "PBEsol": 11.91, "LDA": 11.66}, {"member": "GaN", "r²SCAN+rVV10": 12.3, "r²SCAN": 12.42, "PBEsol": 13.07, "LDA": 12.58}, {"member": "Al0.75Sc0.25N", "r²SCAN+rVV10": 14.28, "r²SCAN": 14.31, "PBEsol": 15.23, "LDA": 15.06}, {"member": "Al0.67Sc0.33N", "r²SCAN+rVV10": 14.61, "r²SCAN": 14.62, "PBEsol": 15.63, "LDA": 15.47}], "agreement": {"margin": 0.05, "all methods": {"on_each_member's_sign": {"agree": 4, "disagree": 0}, "on_each_pair's_order": {"agree": 6, "disagree": 0}}, "r²SCAN against r²SCAN+rVV10": {"on_each_member's_sign": {"agree": 4, "disagree": 0}, "on_each_pair's_order": {"agree": 6, "disagree": 0}, "mean_difference": 0.0475, "mean_absolute_difference_as_percent_of_the_mean_size": 0.4, "mean_absolute_difference_in_changes_between_members_as_percent_of_their_mean_size": 2.7}, "PBEsol against r²SCAN+rVV10": {"on_each_member's_sign": {"agree": 4, "disagree": 0}, "on_each_pair's_order": {"agree": 6, "disagree": 0}, "mean_difference": 0.875, "mean_absolute_difference_as_percent_of_the_mean_size": 6.7, "mean_absolute_difference_in_changes_between_members_as_percent_of_their_mean_size": 7.8}, "LDA against r²SCAN+rVV10": {"on_each_member's_sign": {"agree": 4, "disagree": 0}, "on_each_pair's_order": {"agree": 6, "disagree": 0}, "mean_difference": 0.608, "mean_absolute_difference_as_percent_of_the_mean_size": 4.6, "mean_absolute_difference_in_changes_between_members_as_percent_of_their_mean_size": 16.3}}}, {"quantity": "the wurtzite phase's e33, in C/m²", "methods_and_checks": [{"for": ["AlN", "Al0.75Sc0.25N", "Al0.67Sc0.33N"], "about": "DFT, for one domain at 0 K, from structures that the learned potential PET-MAD proposed. Each functional has its own relaxations. Against measurements, the constants e of stress-free cells in r²SCAN+rVV10 had errors of −13 to +24% (14 values) in AlN and its alloys."}, {"for": ["GaN"], "about": "DFT, for one domain at 0 K, from structures that the learned potential PET-MAD proposed. Each functional has its own relaxations. This quantity wasn't checked against measurements in GaN."}], "members": [{"member": "AlN", "r²SCAN+rVV10": 1.33, "r²SCAN": 1.28, "PBEsol": 1.42, "LDA": 1.49}, {"member": "GaN", "r²SCAN+rVV10": 0.79, "r²SCAN": 0.73, "PBEsol": 0.79, "LDA": 0.86}, {"member": "Al0.75Sc0.25N", "r²SCAN+rVV10": 2.08, "r²SCAN": 2.01, "PBEsol": 2.23, "LDA": 2.33}, {"member": "Al0.67Sc0.33N", "r²SCAN+rVV10": 2.17, "r²SCAN": 2.09, "PBEsol": 2.3, "LDA": 2.43}], "agreement": {"margin": 0.015, "all methods": {"on_each_member's_sign": {"agree": 4, "disagree": 0}, "on_each_pair's_order": {"agree": 6, "disagree": 0}}, "r²SCAN against r²SCAN+rVV10": {"on_each_member's_sign": {"agree": 4, "disagree": 0}, "on_each_pair's_order": {"agree": 6, "disagree": 0}, "mean_difference": -0.065, "mean_absolute_difference_as_percent_of_the_mean_size": 4.1, "mean_absolute_difference_in_changes_between_members_as_percent_of_their_mean_size": 2.0}, "PBEsol against r²SCAN+rVV10": {"on_each_member's_sign": {"agree": 4, "disagree": 0}, "on_each_pair's_order": {"agree": 6, "disagree": 0}, "mean_difference": 0.0925, "mean_absolute_difference_as_percent_of_the_mean_size": 5.8, "mean_absolute_difference_in_changes_between_members_as_percent_of_their_mean_size": 10.0}, "LDA against r²SCAN+rVV10": {"on_each_member's_sign": {"agree": 4, "disagree": 0}, "on_each_pair's_order": {"agree": 6, "disagree": 0}, "mean_difference": 0.185, "mean_absolute_difference_as_percent_of_the_mean_size": 11.6, "mean_absolute_difference_in_changes_between_members_as_percent_of_their_mean_size": 13.5}}}, {"quantity": "the wurtzite phase's d33 with its plane clamped, in pm/V", "methods_and_checks": [{"for": ["AlN", "Al0.75Sc0.25N", "Al0.67Sc0.33N"], "about": "DFT, for one domain at 0 K, from structures that the learned potential PET-MAD proposed. Each functional has its own relaxations. Against measurements, the constants d of stress-free cells in r²SCAN+rVV10 had errors of −22 to +28% (9 values) in AlN and its alloys."}, {"for": ["GaN"], "about": "DFT, for one domain at 0 K, from structures that the learned potential PET-MAD proposed. Each functional has its own relaxations. This quantity wasn't checked against measurements in GaN."}], "members": [{"member": "AlN", "r²SCAN+rVV10": 3.7, "r²SCAN": 3.58, "PBEsol": 4.29, "LDA": 4.29}, {"member": "GaN", "r²SCAN+rVV10": 2.26, "r²SCAN": 2.11, "PBEsol": 2.41, "LDA": 2.45}, {"member": "Al0.75Sc0.25N", "r²SCAN+rVV10": 8.36, "r²SCAN": 8.15, "PBEsol": 9.91, "LDA": 9.89}, {"member": "Al0.67Sc0.33N", "r²SCAN+rVV10": 9.5, "r²SCAN": 9.17, "PBEsol": 11.04, "LDA": 11.14}], "agreement": {"margin": 0.05, "all methods": {"on_each_member's_sign": {"agree": 4, "disagree": 0}, "on_each_pair's_order": {"agree": 6, "disagree": 0}}, "r²SCAN against r²SCAN+rVV10": {"on_each_member's_sign": {"agree": 4, "disagree": 0}, "on_each_pair's_order": {"agree": 6, "disagree": 0}, "mean_difference": -0.202, "mean_absolute_difference_as_percent_of_the_mean_size": 3.4, "mean_absolute_difference_in_changes_between_members_as_percent_of_their_mean_size": 2.6}, "PBEsol against r²SCAN+rVV10": {"on_each_member's_sign": {"agree": 4, "disagree": 0}, "on_each_pair's_order": {"agree": 6, "disagree": 0}, "mean_difference": 0.958, "mean_absolute_difference_as_percent_of_the_mean_size": 16.1, "mean_absolute_difference_in_changes_between_members_as_percent_of_their_mean_size": 19.5}, "LDA against r²SCAN+rVV10": {"on_each_member's_sign": {"agree": 4, "disagree": 0}, "on_each_pair's_order": {"agree": 6, "disagree": 0}, "mean_difference": 0.988, "mean_absolute_difference_as_percent_of_the_mean_size": 16.6, "mean_absolute_difference_in_changes_between_members_as_percent_of_their_mean_size": 20.1}}}, {"quantity": "the wurtzite phase's thickness coupling kt², in %", "methods_and_checks": [{"for": ["AlN", "Al0.75Sc0.25N", "Al0.67Sc0.33N"], "about": "DFT, for one domain at 0 K, from structures that the learned potential PET-MAD proposed. Each functional has its own relaxations. Against measurements, the coupling of stress-free cells in r²SCAN+rVV10 had errors of −4 to +94% (7 values) in AlN and its alloys."}, {"for": ["GaN"], "about": "DFT, for one domain at 0 K, from structures that the learned potential PET-MAD proposed. Each functional has its own relaxations. This quantity wasn't checked against measurements in GaN."}], "members": [{"member": "AlN", "r²SCAN+rVV10": 4.7, "r²SCAN": 4.4, "PBEsol": 5.5, "LDA": 5.8}, {"member": "GaN", "r²SCAN+rVV10": 1.6, "r²SCAN": 1.4, "PBEsol": 1.6, "LDA": 1.9}, {"member": "Al0.75Sc0.25N", "r²SCAN+rVV10": 12.1, "r²SCAN": 11.5, "PBEsol": 14.1, "LDA": 14.8}, {"member": "Al0.67Sc0.33N", "r²SCAN+rVV10": 13.7, "r²SCAN": 12.9, "PBEsol": 15.5, "LDA": 16.5}], "agreement": {"margin": 0.15, "all methods": {"on_each_member's_sign": {"agree": 4, "disagree": 0}, "on_each_pair's_order": {"agree": 6, "disagree": 0}}, "r²SCAN against r²SCAN+rVV10": {"on_each_member's_sign": {"agree": 4, "disagree": 0}, "on_each_pair's_order": {"agree": 6, "disagree": 0}, "mean_difference": -0.475, "mean_absolute_difference_as_percent_of_the_mean_size": 5.9, "mean_absolute_difference_in_changes_between_members_as_percent_of_their_mean_size": 4.8}, "PBEsol against r²SCAN+rVV10": {"on_each_member's_sign": {"agree": 4, "disagree": 0}, "on_each_pair's_order": {"agree": 6, "disagree": 0}, "mean_difference": 1.15, "mean_absolute_difference_as_percent_of_the_mean_size": 14.3, "mean_absolute_difference_in_changes_between_members_as_percent_of_their_mean_size": 16.0}, "LDA against r²SCAN+rVV10": {"on_each_member's_sign": {"agree": 4, "disagree": 0}, "on_each_pair's_order": {"agree": 6, "disagree": 0}, "mean_difference": 1.73, "mean_absolute_difference_as_percent_of_the_mean_size": 21.5, "mean_absolute_difference_in_changes_between_members_as_percent_of_their_mean_size": 20.8}}}, {"quantity": "the wurtzite phase's C33, in GPa", "methods_and_checks": [{"for": ["AlN", "Al0.75Sc0.25N", "Al0.67Sc0.33N"], "about": "DFT, for one domain at 0 K, from structures that the learned potential PET-MAD proposed. Each functional has its own relaxations. Against measurements, the stiffness of stress-free cells in r²SCAN+rVV10 had errors of −16 to +14% (19 values) in AlN and its alloys."}, {"for": ["GaN"], "about": "DFT, for one domain at 0 K, from structures that the learned potential PET-MAD proposed. Each functional has its own relaxations. Against measurements, the stiffness of stress-free cells in r²SCAN+rVV10 had errors of −2 to +5% (5 values) in GaN."}], "members": [{"member": "AlN", "r²SCAN+rVV10": 358.0, "r²SCAN": 357.0, "PBEsol": 331.0, "LDA": 347.0}, {"member": "GaN", "r²SCAN+rVV10": 351.0, "r²SCAN": 346.0, "PBEsol": 329.0, "LDA": 353.0}, {"member": "Al0.75Sc0.25N", "r²SCAN+rVV10": 248.0, "r²SCAN": 247.0, "PBEsol": 225.0, "LDA": 236.0}, {"member": "Al0.67Sc0.33N", "r²SCAN+rVV10": 229.0, "r²SCAN": 228.0, "PBEsol": 209.0, "LDA": 218.0}], "agreement": {"margin": 1.5, "all methods": {"on_each_member's_sign": {"agree": 4, "disagree": 0}, "on_each_pair's_order": {"agree": 5, "disagree": 1}}, "r²SCAN against r²SCAN+rVV10": {"on_each_member's_sign": {"agree": 4, "disagree": 0}, "on_each_pair's_order": {"agree": 6, "disagree": 0}, "mean_difference": -2.0, "mean_absolute_difference_as_percent_of_the_mean_size": 0.7, "mean_absolute_difference_in_changes_between_members_as_percent_of_their_mean_size": 2.4}, "PBEsol against r²SCAN+rVV10": {"on_each_member's_sign": {"agree": 4, "disagree": 0}, "on_each_pair's_order": {"agree": 6, "disagree": 0}, "mean_difference": -23.0, "mean_absolute_difference_as_percent_of_the_mean_size": 7.8, "mean_absolute_difference_in_changes_between_members_as_percent_of_their_mean_size": 4.5}, "LDA against r²SCAN+rVV10": {"on_each_member's_sign": {"agree": 4, "disagree": 0}, "on_each_pair's_order": {"agree": 5, "disagree": 1}, "mean_difference": -8.0, "mean_absolute_difference_as_percent_of_the_mean_size": 3.0, "mean_absolute_difference_in_changes_between_members_as_percent_of_their_mean_size": 8.6}}}]}